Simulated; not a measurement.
{"series": "Core levels after adsorption of HNMe2 on hydroxylated amorphous oxides", "what_changes": "the oxide", "about": "These values are gathered from the members' own records, and the series may have further members that aren't given here. A pair of members is compared in the methods that have both. The methods disagree on it if two put it in opposite orders, each by more than any stated margin, and it's otherwise too close to tell if one is within that margin. Signs are counted likewise. A percentage is null where the mean size is within the margin. Agreement between methods doesn't show that they're right.", "quantities": [{"quantity": "N 1s binding energy from the clean face's vacuum level, in eV", "methods_and_checks": ["Plane-wave PAW DFT in VASP 6.6.1, as the difference of total energies with and without a core hole, corrected on a surface for the hole's periodic images. Each functional takes the same structure, which r²SCAN+rVV10 in our DFT code relaxed, mostly from a learned potential's proposal. Each element's binding energies are tied to one measured line, so the functionals' agreement on their size shows little, and it's their changes between members that test them. The runs have a frozen core, and on our test molecules r²SCAN's 2p shifts of Al, Si, P and S were on average 6 to 7% larger than all-electron PySCF's, by up to 0.6 eV, and some metals' were off by as large a share or more. A small shift whose initial- and final-state parts nearly cancel can be off by a larger one. A member with unlike atoms of an element gives the sort that its note names. Unless the quantity names an element, that atom can be of another element from one member to the next, as the one that binds comes first. Outside metals each face has its own zero, its vacuum level, so a change of binding energy between faces includes that of their potentials, and spectra wouldn't show it as it stands. Members can differ in their site and coverage, and their own records have the known errors."], "members": [{"member": "amorphous Al₂O₃ with 7.2 OH per nm²", "note": "1s of N in HNMe2, bonded to H and 2 C, and to Al of the surface", "r²SCAN": 405.89, "HSE06": 405.97, "PBEsol": 405.92}, {"member": "amorphous SiO₂ with 4.1 OH per nm²", "note": "1s of N in HNMe2 (which has no bond to the surface), bonded to H and 2 C; its sort is unchecked against measurements", "r²SCAN": 405.87, "HSE06": 405.92, "PBEsol": 405.94}, {"member": "amorphous InGaZnO₄ with 6.9 OH per nm²", "note": "1s of N in HNMe2, bonded to H and 2 C, and to Ga of the surface; its sort is unchecked against measurements", "r²SCAN": 405.03, "HSE06": 405.13, "PBEsol": 405.03}, {"member": "amorphous HfO₂ with 6.7 OH per nm²", "note": "1s of N in HNMe2, bonded to H and 2 C, and to Hf of the surface; its sort is unchecked against measurements", "r²SCAN": 404.76, "HSE06": 404.84, "PBEsol": 404.77}], "agreement": {"margin": 0.1, "all methods": {"on_each_member's_sign": {"agree": 4, "disagree": 0}, "on_each_pair's_order": {"agree": 5, "disagree": 0, "too_close_to_tell": 1}}, "HSE06 against r²SCAN": {"on_each_member's_sign": {"agree": 4, "disagree": 0}, "on_each_pair's_order": {"agree": 5, "disagree": 0, "too_close_to_tell": 1}, "mean_difference": 0.0775, "mean_absolute_difference_as_percent_of_the_mean_size": 0.0, "mean_absolute_difference_in_changes_between_members_as_percent_of_their_mean_size": 3.5}, "PBEsol against r²SCAN": {"on_each_member's_sign": {"agree": 4, "disagree": 0}, "on_each_pair's_order": {"agree": 5, "disagree": 0, "too_close_to_tell": 1}, "mean_difference": 0.0275, "mean_absolute_difference_as_percent_of_the_mean_size": 0.0, "mean_absolute_difference_in_changes_between_members_as_percent_of_their_mean_size": 5.4}}}, {"quantity": "shift from free HNMe2's N bonded to H and 2 C, in eV", "methods_and_checks": ["Plane-wave PAW DFT in VASP 6.6.1, as the difference of total energies with and without a core hole, corrected on a surface for the hole's periodic images. Each functional takes the same structure, which r²SCAN+rVV10 in our DFT code relaxed, mostly from a learned potential's proposal. Each element's binding energies are tied to one measured line, so the functionals' agreement on their size shows little, and it's their changes between members that test them. The runs have a frozen core, and on our test molecules r²SCAN's 2p shifts of Al, Si, P and S were on average 6 to 7% larger than all-electron PySCF's, by up to 0.6 eV, and some metals' were off by as large a share or more. A small shift whose initial- and final-state parts nearly cancel can be off by a larger one. A member with unlike atoms of an element gives the sort that its note names. Unless the quantity names an element, that atom can be of another element from one member to the next, as the one that binds comes first. Outside metals each face has its own zero, its vacuum level, so a change of binding energy between faces includes that of their potentials, and spectra wouldn't show it as it stands. Members can differ in their site and coverage, and their own records have the known errors."], "members": [{"member": "amorphous Al₂O₃ with 7.2 OH per nm²", "note": "1s of N in HNMe2, bonded to H and 2 C, and to Al of the surface; counted from free HNMe2's N bonded to H and 2 C", "r²SCAN": 1.03, "HSE06": 1.09, "PBEsol": 0.96}, {"member": "amorphous SiO₂ with 4.1 OH per nm²", "note": "1s of N in HNMe2 (which has no bond to the surface), bonded to H and 2 C; counted from free HNMe2's N bonded to H and 2 C; its sort is unchecked against measurements", "r²SCAN": 1.01, "HSE06": 1.04, "PBEsol": 0.98}, {"member": "amorphous InGaZnO₄ with 6.9 OH per nm²", "note": "1s of N in HNMe2, bonded to H and 2 C, and to Ga of the surface; counted from free HNMe2's N bonded to H and 2 C; its sort is unchecked against measurements", "r²SCAN": 0.17, "HSE06": 0.25, "PBEsol": 0.06}, {"member": "amorphous HfO₂ with 6.7 OH per nm²", "note": "1s of N in HNMe2, bonded to H and 2 C, and to Hf of the surface; counted from free HNMe2's N bonded to H and 2 C; its sort is unchecked against measurements", "r²SCAN": -0.1, "HSE06": -0.03, "PBEsol": -0.19}], "agreement": {"margin": 0.1, "all methods": {"on_each_member's_sign": {"agree": 2, "disagree": 0, "too_close_to_tell": 2}, "on_each_pair's_order": {"agree": 5, "disagree": 0, "too_close_to_tell": 1}}, "HSE06 against r²SCAN": {"on_each_member's_sign": {"agree": 3, "disagree": 0, "too_close_to_tell": 1}, "on_each_pair's_order": {"agree": 5, "disagree": 0, "too_close_to_tell": 1}, "mean_difference": 0.06, "mean_absolute_difference_as_percent_of_the_mean_size": 10.4, "mean_absolute_difference_in_changes_between_members_as_percent_of_their_mean_size": 3.8}, "PBEsol against r²SCAN": {"on_each_member's_sign": {"agree": 2, "disagree": 0, "too_close_to_tell": 2}, "on_each_pair's_order": {"agree": 5, "disagree": 0, "too_close_to_tell": 1}, "mean_difference": -0.075, "mean_absolute_difference_as_percent_of_the_mean_size": 13.0, "mean_absolute_difference_in_changes_between_members_as_percent_of_their_mean_size": 6.1}}}, {"quantity": "C 1s binding energy from the clean face's vacuum level, in eV", "methods_and_checks": ["Plane-wave PAW DFT in VASP 6.6.1, as the difference of total energies with and without a core hole, corrected on a surface for the hole's periodic images. Each functional takes the same structure, which r²SCAN+rVV10 in our DFT code relaxed, mostly from a learned potential's proposal. Each element's binding energies are tied to one measured line, so the functionals' agreement on their size shows little, and it's their changes between members that test them. The runs have a frozen core, and on our test molecules r²SCAN's 2p shifts of Al, Si, P and S were on average 6 to 7% larger than all-electron PySCF's, by up to 0.6 eV, and some metals' were off by as large a share or more. A small shift whose initial- and final-state parts nearly cancel can be off by a larger one. A member with unlike atoms of an element gives the sort that its note names. Unless the quantity names an element, that atom can be of another element from one member to the next, as the one that binds comes first. Outside metals each face has its own zero, its vacuum level, so a change of binding energy between faces includes that of their potentials, and spectra wouldn't show it as it stands. Members can differ in their site and coverage, and their own records have the known errors."], "members": [{"member": "amorphous Al₂O₃ with 7.2 OH per nm²", "note": "1s of C in HNMe2, bonded to 3 H and N", "r²SCAN": 291.45, "HSE06": 291.49, "PBEsol": 291.35}, {"member": "amorphous SiO₂ with 4.1 OH per nm²", "note": "1s of C in HNMe2 (which has no bond to the surface), bonded to 3 H and N; its sort is unchecked against measurements", "r²SCAN": 291.45, "HSE06": 291.47, "PBEsol": 291.39}, {"member": "amorphous InGaZnO₄ with 6.9 OH per nm²", "note": "1s of C in HNMe2, bonded to 3 H and N; its sort is unchecked against measurements", "r²SCAN": 291.0, "HSE06": 291.08, "PBEsol": 290.86}, {"member": "amorphous HfO₂ with 6.7 OH per nm²", "note": "1s of C in HNMe2, bonded to 3 H and N; its sort is unchecked against measurements", "r²SCAN": 290.77, "HSE06": 290.82, "PBEsol": 290.68}], "agreement": {"margin": 0.1, "all methods": {"on_each_member's_sign": {"agree": 4, "disagree": 0}, "on_each_pair's_order": {"agree": 5, "disagree": 0, "too_close_to_tell": 1}}, "HSE06 against r²SCAN": {"on_each_member's_sign": {"agree": 4, "disagree": 0}, "on_each_pair's_order": {"agree": 5, "disagree": 0, "too_close_to_tell": 1}, "mean_difference": 0.0475, "mean_absolute_difference_as_percent_of_the_mean_size": 0.0, "mean_absolute_difference_in_changes_between_members_as_percent_of_their_mean_size": 7.6}, "PBEsol against r²SCAN": {"on_each_member's_sign": {"agree": 4, "disagree": 0}, "on_each_pair's_order": {"agree": 5, "disagree": 0, "too_close_to_tell": 1}, "mean_difference": -0.0975, "mean_absolute_difference_as_percent_of_the_mean_size": 0.0, "mean_absolute_difference_in_changes_between_members_as_percent_of_their_mean_size": 10.0}}}, {"quantity": "shift from free HNMe2's C bonded to 3 H and N, in eV", "methods_and_checks": ["Plane-wave PAW DFT in VASP 6.6.1, as the difference of total energies with and without a core hole, corrected on a surface for the hole's periodic images. Each functional takes the same structure, which r²SCAN+rVV10 in our DFT code relaxed, mostly from a learned potential's proposal. Each element's binding energies are tied to one measured line, so the functionals' agreement on their size shows little, and it's their changes between members that test them. The runs have a frozen core, and on our test molecules r²SCAN's 2p shifts of Al, Si, P and S were on average 6 to 7% larger than all-electron PySCF's, by up to 0.6 eV, and some metals' were off by as large a share or more. A small shift whose initial- and final-state parts nearly cancel can be off by a larger one. A member with unlike atoms of an element gives the sort that its note names. Unless the quantity names an element, that atom can be of another element from one member to the next, as the one that binds comes first. Outside metals each face has its own zero, its vacuum level, so a change of binding energy between faces includes that of their potentials, and spectra wouldn't show it as it stands. Members can differ in their site and coverage, and their own records have the known errors."], "members": [{"member": "amorphous Al₂O₃ with 7.2 OH per nm²", "note": "1s of C in HNMe2, bonded to 3 H and N; counted from free HNMe2's C bonded to 3 H and N", "r²SCAN": 0.04, "HSE06": 0.08, "PBEsol": -0.06}, {"member": "amorphous SiO₂ with 4.1 OH per nm²", "note": "1s of C in HNMe2 (which has no bond to the surface), bonded to 3 H and N; counted from free HNMe2's C bonded to 3 H and N; its sort is unchecked against measurements", "r²SCAN": 0.05, "HSE06": 0.06, "PBEsol": -0.01}, {"member": "amorphous InGaZnO₄ with 6.9 OH per nm²", "note": "1s of C in HNMe2, bonded to 3 H and N; counted from free HNMe2's C bonded to 3 H and N; its sort is unchecked against measurements", "r²SCAN": -0.4, "HSE06": -0.34, "PBEsol": -0.55}, {"member": "amorphous HfO₂ with 6.7 OH per nm²", "note": "1s of C in HNMe2, bonded to 3 H and N; counted from free HNMe2's C bonded to 3 H and N; its sort is unchecked against measurements", "r²SCAN": -0.63, "HSE06": -0.6, "PBEsol": -0.73}], "agreement": {"margin": 0.1, "all methods": {"on_each_member's_sign": {"agree": 2, "disagree": 0, "too_close_to_tell": 2}, "on_each_pair's_order": {"agree": 5, "disagree": 0, "too_close_to_tell": 1}}, "HSE06 against r²SCAN": {"on_each_member's_sign": {"agree": 2, "disagree": 0, "too_close_to_tell": 2}, "on_each_pair's_order": {"agree": 5, "disagree": 0, "too_close_to_tell": 1}, "mean_difference": 0.035, "mean_absolute_difference_as_percent_of_the_mean_size": 12.5, "mean_absolute_difference_in_changes_between_members_as_percent_of_their_mean_size": 6.5}, "PBEsol against r²SCAN": {"on_each_member's_sign": {"agree": 2, "disagree": 0, "too_close_to_tell": 2}, "on_each_pair's_order": {"agree": 5, "disagree": 0, "too_close_to_tell": 1}, "mean_difference": -0.103, "mean_absolute_difference_as_percent_of_the_mean_size": 36.6, "mean_absolute_difference_in_changes_between_members_as_percent_of_their_mean_size": 10.9}}}, {"quantity": "shift from the substrate's own line, of a surface atom that the species has changed, in eV", "methods_and_checks": ["Plane-wave PAW DFT in VASP 6.6.1, as the difference of total energies with and without a core hole, corrected on a surface for the hole's periodic images. Each functional takes the same structure, which r²SCAN+rVV10 in our DFT code relaxed, mostly from a learned potential's proposal. Each element's binding energies are tied to one measured line, so the functionals' agreement on their size shows little, and it's their changes between members that test them. The runs have a frozen core, and on our test molecules r²SCAN's 2p shifts of Al, Si, P and S were on average 6 to 7% larger than all-electron PySCF's, by up to 0.6 eV, and some metals' were off by as large a share or more. A small shift whose initial- and final-state parts nearly cancel can be off by a larger one. A member with unlike atoms of an element gives the sort that its note names. Unless the quantity names an element, that atom can be of another element from one member to the next, as the one that binds comes first. Outside metals each face has its own zero, its vacuum level, so a change of binding energy between faces includes that of their potentials, and spectra wouldn't show it as it stands. Members can differ in their site and coverage, and their own records have the known errors."], "members": [{"member": "amorphous Al₂O₃ with 7.2 OH per nm²", "note": "2p3/2 of surface Al bonded to 5 O, and to N of the species", "r²SCAN": 0.54, "HSE06": 0.55, "PBEsol": 0.51}, {"member": "amorphous InGaZnO₄ with 6.9 OH per nm²", "note": "2p3/2 of surface Ga bonded to 4 O, and to N of the species; its sort is unchecked against measurements", "r²SCAN": 0.45, "HSE06": 0.49, "PBEsol": 0.45}, {"member": "amorphous HfO₂ with 6.7 OH per nm²", "note": "4f7/2 of surface Hf bonded to 6 O, and to N of the species; its sort is unchecked against measurements", "r²SCAN": 0.19, "HSE06": 0.2, "PBEsol": 0.16}], "agreement": {"margin": 0.1, "all methods": {"on_each_member's_sign": {"agree": 3, "disagree": 0}, "on_each_pair's_order": {"agree": 2, "disagree": 0, "too_close_to_tell": 1}}, "HSE06 against r²SCAN": {"on_each_member's_sign": {"agree": 3, "disagree": 0}, "on_each_pair's_order": {"agree": 2, "disagree": 0, "too_close_to_tell": 1}, "mean_difference": 0.02, "mean_absolute_difference_as_percent_of_the_mean_size": 5.1, "mean_absolute_difference_in_changes_between_members_as_percent_of_their_mean_size": 8.6}, "PBEsol against r²SCAN": {"on_each_member's_sign": {"agree": 3, "disagree": 0}, "on_each_pair's_order": {"agree": 2, "disagree": 0, "too_close_to_tell": 1}, "mean_difference": -0.02, "mean_absolute_difference_as_percent_of_the_mean_size": 5.1, "mean_absolute_difference_in_changes_between_members_as_percent_of_their_mean_size": 8.6}}}]}